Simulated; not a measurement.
{"series": "The ions of TiCpClₙ, in the gas", "what_changes": "the number of Cl ligands, n", "about": "These values are gathered from the members' own records, and the series may have further members that aren't given here. A pair of members is compared in the methods that have both. The methods disagree on it if two put it in opposite orders, each by more than any stated margin, and it's otherwise too close to tell if one is within that margin. Signs are counted likewise. A percentage is null where the mean size is within the margin. Agreement between methods doesn't show that they're right.", "quantities": [{"quantity": "the vertical ionisation energy, in eV", "methods_and_checks": ["Single points in PySCF, in a triple-zeta basis with diffuse functions (quadruple zeta for CCSD(T)), on ωB97X-D3(BJ) structures, with a shared spin–orbit shift and, unless the value is vertical, zero-point energy. A member may never have been made. The check that follows covers only the members that are marked as within it. On 24 measured vertical ionisation energies of transition metals' compounds (d⁰ and d¹⁰ halides and oxides, metallocenes and two carbonyls), ωB97M-V is off by a mean of 0.22 eV (2.3%), which passes the limit of 5% that was set beforehand, as do its trends."], "members": [{"member": "TiCp", "note": "The doublet of TiCp lies too close to its quartet to be sure of its spin.", "ωB97M-V": 5.48, "PBE0-D3(BJ)": 5.58, "r²SCAN-D4": 5.6, "B2GP-PLYP-D3(BJ)": 5.58, "CCSD(T)": 5.68}, {"member": "TiCpCl", "ωB97M-V": 6.89, "PBE0-D3(BJ)": 6.84, "r²SCAN-D4": 6.81, "B2GP-PLYP-D3(BJ)": 6.8, "CCSD(T)": 6.89}, {"member": "TiCpCl2", "ωB97M-V": 8.01, "PBE0-D3(BJ)": 7.85, "r²SCAN-D4": 7.6, "B2GP-PLYP-D3(BJ)": 7.56, "CCSD(T)": 7.73}, {"member": "TiCpCl3", "ωB97M-V": 9.76, "PBE0-D3(BJ)": 9.52, "r²SCAN-D4": 9.32, "B2GP-PLYP-D3(BJ)": 9.69}], "agreement": {"margin": 0.05, "all methods": {"on_each_member's_sign": {"agree": 4, "disagree": 0}, "on_each_pair's_order": {"agree": 6, "disagree": 0}}, "PBE0-D3(BJ) against ωB97M-V": {"on_each_member's_sign": {"agree": 4, "disagree": 0}, "on_each_pair's_order": {"agree": 6, "disagree": 0}, "mean_difference": -0.0875, "mean_absolute_difference_as_percent_of_the_mean_size": 1.8, "mean_absolute_difference_in_changes_between_members_as_percent_of_their_mean_size": 8.1}, "r²SCAN-D4 against ωB97M-V": {"on_each_member's_sign": {"agree": 4, "disagree": 0}, "on_each_pair's_order": {"agree": 6, "disagree": 0}, "mean_difference": -0.203, "mean_absolute_difference_as_percent_of_the_mean_size": 3.5, "mean_absolute_difference_in_changes_between_members_as_percent_of_their_mean_size": 14.4}, "B2GP-PLYP-D3(BJ) against ωB97M-V": {"on_each_member's_sign": {"agree": 4, "disagree": 0}, "on_each_pair's_order": {"agree": 6, "disagree": 0}, "mean_difference": -0.128, "mean_absolute_difference_as_percent_of_the_mean_size": 2.4, "mean_absolute_difference_in_changes_between_members_as_percent_of_their_mean_size": 12.0}, "CCSD(T) against ωB97M-V": {"on_each_member's_sign": {"agree": 3, "disagree": 0}, "on_each_pair's_order": {"agree": 3, "disagree": 0}, "mean_difference": -0.0267, "mean_absolute_difference_as_percent_of_the_mean_size": 2.4, "mean_absolute_difference_in_changes_between_members_as_percent_of_their_mean_size": 19.0}}}, {"quantity": "the adiabatic ionisation energy, in eV", "methods_and_checks": ["Single points in PySCF, in a triple-zeta basis with diffuse functions (quadruple zeta for CCSD(T)), on ωB97X-D3(BJ) structures, with a shared spin–orbit shift and, unless the value is vertical, zero-point energy. A member may never have been made. Each ion has the lowest form that any start reached. Other isomers weren't searched for, and may lie lower. The check that follows covers only the members that are marked as within it. On 23 measured adiabatic ionisation energies of transition metals' compounds (small oxides, carbonyls, Cp compounds and three monofluorides), ωB97M-V is off by a mean of 0.22 eV (2.9%), which passes the limit of 5% that was set beforehand, as do its trends."], "members": [{"member": "TiCp", "note": "The doublet of TiCp lies too close to its quartet to be sure of its spin.", "ωB97M-V": 5.41, "PBE0-D3(BJ)": 5.5, "r²SCAN-D4": 5.53, "B2GP-PLYP-D3(BJ)": 5.52, "CCSD(T)": 5.58}, {"member": "TiCpCl", "ωB97M-V": 6.8, "PBE0-D3(BJ)": 6.74, "r²SCAN-D4": 6.73, "B2GP-PLYP-D3(BJ)": 6.72, "CCSD(T)": 6.77}, {"member": "TiCpCl2", "ωB97M-V": 7.9, "PBE0-D3(BJ)": 7.73, "r²SCAN-D4": 7.53, "B2GP-PLYP-D3(BJ)": 7.49, "CCSD(T)": 7.63}, {"member": "TiCpCl3", "ωB97M-V": 9.33, "PBE0-D3(BJ)": 9.18, "r²SCAN-D4": 9.04, "B2GP-PLYP-D3(BJ)": 9.31}], "agreement": {"margin": 0.05, "all methods": {"on_each_member's_sign": {"agree": 4, "disagree": 0}, "on_each_pair's_order": {"agree": 6, "disagree": 0}}, "PBE0-D3(BJ) against ωB97M-V": {"on_each_member's_sign": {"agree": 4, "disagree": 0}, "on_each_pair's_order": {"agree": 6, "disagree": 0}, "mean_difference": -0.0725, "mean_absolute_difference_as_percent_of_the_mean_size": 1.6, "mean_absolute_difference_in_changes_between_members_as_percent_of_their_mean_size": 6.8}, "r²SCAN-D4 against ωB97M-V": {"on_each_member's_sign": {"agree": 4, "disagree": 0}, "on_each_pair's_order": {"agree": 6, "disagree": 0}, "mean_difference": -0.153, "mean_absolute_difference_as_percent_of_the_mean_size": 2.9, "mean_absolute_difference_in_changes_between_members_as_percent_of_their_mean_size": 13.1}, "B2GP-PLYP-D3(BJ) against ωB97M-V": {"on_each_member's_sign": {"agree": 4, "disagree": 0}, "on_each_pair's_order": {"agree": 6, "disagree": 0}, "mean_difference": -0.1, "mean_absolute_difference_as_percent_of_the_mean_size": 2.1, "mean_absolute_difference_in_changes_between_members_as_percent_of_their_mean_size": 12.6}, "CCSD(T) against ωB97M-V": {"on_each_member's_sign": {"agree": 3, "disagree": 0}, "on_each_pair's_order": {"agree": 3, "disagree": 0}, "mean_difference": -0.0433, "mean_absolute_difference_as_percent_of_the_mean_size": 2.3, "mean_absolute_difference_in_changes_between_members_as_percent_of_their_mean_size": 17.7}}}, {"quantity": "the adiabatic electron affinity, in eV", "methods_and_checks": ["Single points in PySCF, in a triple-zeta basis with diffuse functions (quadruple zeta for CCSD(T)), on ωB97X-D3(BJ) structures, with a shared spin–orbit shift and, unless the value is vertical, zero-point energy. A member may never have been made. Each ion has the lowest form that any start reached. Other isomers weren't searched for, and may lie lower. The check that follows covers only the members that are marked as within it. On 36 measured adiabatic electron affinities of transition metals' compounds (mostly oxides and carbonyls, with only two halides), ωB97M-V is off by a mean of 0.20 eV (9.8%), which passes the limit of 12% that was set beforehand, as do its trends."], "members": [{"member": "TiCp", "note": "The methods disagree on the spin of TiCp⁻: the quintet is lower in PBE0-D3(BJ) and r²SCAN-D4, by up to 0.15 eV. The relaxed TiCp⁻ is taken as the triplet in every method. The doublet of TiCp lies too close to its quartet to be sure of its spin. Its own record has more doubts.", "ωB97M-V": 0.54, "PBE0-D3(BJ)": 0.33, "r²SCAN-D4": 0.38, "B2GP-PLYP-D3(BJ)": 0.44, "CCSD(T)": 0.59}, {"member": "TiCpCl", "note": "The doublet of TiCpCl⁻ lies too close to its quartet to be sure of its spin.", "ωB97M-V": 0.47, "PBE0-D3(BJ)": 0.63, "r²SCAN-D4": 0.73, "B2GP-PLYP-D3(BJ)": 0.53, "CCSD(T)": 0.55}, {"member": "TiCpCl2", "ωB97M-V": 1.56, "PBE0-D3(BJ)": 1.44, "r²SCAN-D4": 1.36, "B2GP-PLYP-D3(BJ)": 1.33, "CCSD(T)": 1.33}, {"member": "TiCpCl3", "ωB97M-V": 2.41, "PBE0-D3(BJ)": 2.15, "r²SCAN-D4": 1.89, "B2GP-PLYP-D3(BJ)": 1.89}], "agreement": {"margin": 0.05, "all methods": {"on_each_member's_sign": {"agree": 4, "disagree": 0}, "on_each_pair's_order": {"agree": 5, "disagree": 1}}, "PBE0-D3(BJ) against ωB97M-V": {"on_each_member's_sign": {"agree": 4, "disagree": 0}, "on_each_pair's_order": {"agree": 5, "disagree": 1}, "mean_difference": -0.108, "mean_absolute_difference_as_percent_of_the_mean_size": 15.1, "mean_absolute_difference_in_changes_between_members_as_percent_of_their_mean_size": 19.7}, "r²SCAN-D4 against ωB97M-V": {"on_each_member's_sign": {"agree": 4, "disagree": 0}, "on_each_pair's_order": {"agree": 5, "disagree": 1}, "mean_difference": -0.155, "mean_absolute_difference_as_percent_of_the_mean_size": 22.9, "mean_absolute_difference_in_changes_between_members_as_percent_of_their_mean_size": 34.8}, "B2GP-PLYP-D3(BJ) against ωB97M-V": {"on_each_member's_sign": {"agree": 4, "disagree": 0}, "on_each_pair's_order": {"agree": 5, "disagree": 1}, "mean_difference": -0.198, "mean_absolute_difference_as_percent_of_the_mean_size": 18.3, "mean_absolute_difference_in_changes_between_members_as_percent_of_their_mean_size": 27.3}, "CCSD(T) against ωB97M-V": {"on_each_member's_sign": {"agree": 3, "disagree": 0}, "on_each_pair's_order": {"agree": 2, "disagree": 0, "too_close_to_tell": 1}, "mean_difference": -0.0333, "mean_absolute_difference_as_percent_of_the_mean_size": 14.0, "mean_absolute_difference_in_changes_between_members_as_percent_of_their_mean_size": 28.4}}}, {"quantity": "the peak of the total cross section for ionisation by electrons, in Å²", "methods_and_checks": ["The binary-encounter-Bethe (BEB) model, on PySCF's Hartree–Fock orbitals with its threshold moved to DFT's ionisation energy, or on G₀W₀'s levels from ωB97X-D3(BJ). Both have core potentials beyond Ne. On 1 measured peak cross section of a transition metal's compound, BEB on Hartree–Fock's levels is off by 0.30 Å² (2.0%), but that is too few to judge."], "members": [{"member": "TiCp", "note": "The doublet of TiCp lies too close to its quartet to be sure of its spin.", "BEB on Hartree–Fock's levels": 15.2, "BEB on G₀W₀'s levels": 16.9}, {"member": "TiCpCl", "BEB on Hartree–Fock's levels": 17.3, "BEB on G₀W₀'s levels": 19.4}, {"member": "TiCpCl2", "BEB on Hartree–Fock's levels": 19.5, "BEB on G₀W₀'s levels": 22.1}, {"member": "TiCpCl3", "BEB on Hartree–Fock's levels": 22.0, "BEB on G₀W₀'s levels": 25.3}], "agreement": {"BEB on G₀W₀'s levels against BEB on Hartree–Fock's levels": {"on_each_member's_sign": {"agree": 4, "disagree": 0}, "on_each_pair's_order": {"agree": 6, "disagree": 0}, "mean_difference": 2.42, "mean_absolute_difference_as_percent_of_the_mean_size": 13.1, "mean_absolute_difference_in_changes_between_members_as_percent_of_their_mean_size": 23.5}}}, {"quantity": "the mean static electronic polarisability, in Å³", "methods_and_checks": ["ωB97M-V without its VV10 term, in PySCF, with all electrons in x2c-TZVPPall and diffuse functions. The polarisability is the electronic part alone, from the dipole in small static fields. The check that follows covers only the members that are marked as within it. On 16 measured polarisabilities (of hydrides, halides, three metallocenes and OsO4), ωB97M-V is off by a mean of 0.31 Å³ (3.6%), which passes the limit of 6% that was set beforehand, as do its trends."], "members": [{"member": "TiCp", "note": "It has no value, since the dipole didn't change linearly with the field. The doublet of TiCp lies too close to its quartet to be sure of its spin."}, {"member": "TiCpCl", "ωB97M-V": 14.6}, {"member": "TiCpCl2", "ωB97M-V": 16.6}, {"member": "TiCpCl3", "ωB97M-V": 19.3}]}]}